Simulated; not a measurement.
{"formula": "KAg2SnF8", "space_group": "P2/m", "property": "orbital make-up of the electronic states", "method": {"name": "r²SCAN, with Löwdin's projections of the states", "program": "our DFT code", "known_error": "In our tests on 61 crystals, our DFT code and VASP agreed within 0.05 eV on a centre and 1 point on a share nine times in ten, but another choice of orbitals often changes a share by 10 to 60% of itself, and typically moves a centre by 0.1 eV, or by 0.3 for an early metal's d and 0.7 for a metal's p."}, "notes": ["Our DFT code projects the states on free atoms' orbitals, made orthogonal by Löwdin's method, and our own script averages over energy, so counts and shares are approximate.", "A shell's centre is the mean energy of the middle 80% of its filled states, over all its element's atoms, and its marks are the means around their 10% and 90% points. Its count includes its share of the bonds, so a formally empty shell has one too.", "What a shell has below the lowest energy that is counted, as in the 2s bands of N, O and F, is left out, so its count can be short.", "Energies are from the valence-band top, and states are counted down to −12 eV, or −17 for K 3p and Sn 5s. A shell may have gaps between its marks, so its centre is a mean and needn't be a level. Weight in a distant band can pull a mark far out, and the centre too.", "The shares of the highest filled and the lowest empty state are means over any states that are degenerate with them. Those within 0.3 eV can differ, since a flatter band nearby can outweigh that state.", "The rest of the states lies in shells that aren't named, such as most elements' outer s, or in no orbital, as between the atoms. Most metals' empty p shells aren't projected on, so their neighbours' counts and shares take in part of that weight.", "These states are calculated without spin–orbit coupling, which would split Sn 5p.", "The remaining notes are on the crystal's structure and ground state.", "r²SCAN can choose the wrong magnetic order, or give one to a crystal that really has none."], "caution": "The crystal's structure or ground state is in some doubt; see the notes after the results.", "structure": {"cell": {"a": 4.713, "b": 7.443, "c": 5.321, "beta": 96.01}, "sites": [["K", "1a", 0, 0, 0], ["Ag", "2l", 0.5, 0.2415, 0.5], ["Sn", "1b", 0, 0.5, 0], ["F", "2m", 0.4946, 0, 0.2658], ["F", "2n", 0.3607, 0.5, 0.2376], ["F", "4o", 0.1295, 0.3083, 0.7849]], "relaxed_in": "r²SCAN", "starting_structure": "a calculated one from the Alexandria database"}, "values": {"filled_shells": {"K 3p": {"electrons_per_atom": 6.0, "centre_eV": -10.78, "lower_mark_eV": -10.9, "upper_mark_eV": -10.7}, "Ag 4d": {"electrons_per_atom": 9.6, "centre_eV": -1.58, "lower_mark_eV": -3.9, "upper_mark_eV": -0.5}, "Sn 5s": {"electrons_per_atom": 0.5, "centre_eV": -7.6, "lower_mark_eV": -7.7, "upper_mark_eV": -6.9}, "Sn 5p": {"electrons_per_atom": 0.7, "centre_eV": -5.26, "lower_mark_eV": -5.7, "upper_mark_eV": -3.5}, "F 2p": {"electrons_per_atom": 5.6, "centre_eV": -3.59, "lower_mark_eV": -5.4, "upper_mark_eV": -1.8}}, "shares_within_0.3_eV_of_the_valence_band_top_percent": {"Ag 4d": 61, "F 2p": 38, "the rest": 1}, "shares_within_0.3_eV_of_the_conduction_band_bottom_percent": {"Ag 4d": 61, "F 2p": 38, "the rest": 1}, "shares_of_the_highest_filled_state_percent": {"Ag 4d": 60, "F 2p": 39, "the rest": 1}, "shares_of_the_lowest_empty_state_percent": {"Ag 4d": 61, "F 2p": 37, "the rest": 2}}, "ground_state": {"method": "r²SCAN", "program": "our DFT code", "energy_above_hull_meV_per_atom": 54, "magnetic_order": "antiferromagnetic"}, "notes_on_the_results": {"notes": ["The highest energy at which K 3p holds most of the states is −10.61 eV, and the next band begins 2.90 eV above that.", "The remaining notes are on the crystal's structure and ground state.", "Where a spin is spread over several atoms, as here, the gap in r²SCAN was typically about half of HSE06's in our tests."]}, "run_times": {"this_property": ["Our DFT code, r²SCAN single point with density of states (24 atoms, 96 k-points, 588-point k-mesh for the density of states, spin-polarised): 97 s on 16 vCPUs (Intel Xeon)."]}}